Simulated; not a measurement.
{"material": "BaSnO₃/YLuO₃ on YLuO₃(001)", "family": "junctions of perovskite oxides", "design": {"substrate": "YLuO3", "face": "001", "first": "BaSnO3", "second": "YLuO3"}, "junction": "BaSnO₃/YLuO₃ on YLuO₃(001)", "structure": "perovskite", "substrate": "YLuO₃", "face": "(001)", "method": {"program": "dft", "version": "0.2.0 for most permittivities and relaxations of superlattices", "settings": "PAW at 520 eV. Each layer is relaxed in r²SCAN as a strained bulk crystal. Its band edges are those of a dielectric-dependent hybrid, which is PBE0 with its share of exact exchange set once to the inverse of the layer's electronic permittivity in r²SCAN. r²SCAN adds the shifts from a finer k-mesh and from spin–orbit coupling. The potentials at the atoms of an r²SCAN superlattice line up the two layers, whose middles are held while the interfaces relax, and the barriers are the mean of its two interfaces'."}, "check_against_measurements": {"summary": "The barrier for holes was compared with five measured junctions (Schafranek et al., 2011; Treske et al., 2015; Baniecki et al., 2017; Kim et al., 2019; Hoffmann et al., 2026), which are too few for a verdict. Two of the five are photoemission values that their authors think 0.3 and 0.4 eV too small, and two more junctions were left out since laboratories disagree. Its mean error was 0.58 eV in a value, more than the measured values' mean size of 0.34 eV, and 0.43 eV in a change between two junctions, which beats predicting no change (0.73 eV) only through one of the five. Two barriers calculated as 1.1 eV were measured as 0.16 and 0.30 eV, and one calculated as −0.54 eV as 0.15 eV. HSE06, which hadn't been chosen beforehand, did better on the same five, with 0.37 eV in a value and 0.16 eV in a change. The barrier for electrons did worse than predicting no change, with a mean error of 1.2 eV on six junctions, whose values were derived from valence offsets and gaps, or from tunnelling fits that their authors call underestimates (Kim et al., 2017 and 2019; Cho et al., 2021). Alloys and the gaps are unchecked.", "properties": {"barrier for holes": {"bar": "missed, with too few cases, an error in a change of 0.43 eV, against a bar of 0.35 and 0.73 for predicting no change, and an error in a value of 0.58 eV, against a bar of 0.17", "least_change_taken_as_resolved": "0.75 eV"}}, "failed": {"barrier for electrons": "an error in a change of 0.83 eV, against a bar of 0.13 and 0.27 for predicting no change"}}, "warnings": "An alloy is one small ordered cell, the interfaces are undoped, and the atoms don't vibrate. Whether a layer could be grown, or would relax its strain, separate or take another structure, is untested. Each bulk layer keeps a centre of inversion, so a ferroelectric is calculated unpolarised. The superlattice's free planes can polarise. In five junctions with a titanate, barring their moves in the plane changed the r²SCAN line-up by up to 0.05 eV. Relaxed in the DFT code's r²SCAN, eleven alloys' lattice constants lay from 0.1% below to 0.8% above the interpolated ones, so an alloy's strains can be out by that much. Two B cations in equal amounts are in rock-salt order, whose gap may be far from a random alloy's. The layers share an AO plane at one interface and a BO₂ plane at the other, and the barriers are the mean of the two. Those planes leave no charge even where the cations' valences differ, so any electron gas is left out.", "definitions": "The barrier for electrons is the second layer's conduction edge less the first's, and that for holes is the first's valence edge less the second's. Of the four methods, the last is the result, and the only one that the check against measurements speaks of. The substrate only sets the lattice in the plane. Strain is positive under tension, against a lattice that in an alloy is interpolated linearly between calculated ones.", "barriers_from_the_first_layer_into_the_second_eV": {"r²SCAN": {"electrons": 3.97, "holes": -1.037}, "HSE06": {"electrons": 4.011, "holes": -0.919}, "dielectric-dependent hybrid": {"electrons": 4.049, "holes": -0.87}, "that hybrid with spin–orbit coupling": {"electrons": 4.042, "holes": -1.036}}, "calculated_alignment": "staggered (type II)", "layers": [{"material": "BaSnO₃", "is_an_ordered_model_of_an_alloy": false, "strains_along_the_cell_vectors_in_the_plane_percent": [-1.51, -1.51], "principal_strains_in_the_plane_percent": [-1.51, -1.51], "strain_along_the_growth_percent": 1.01, "mean_bonds_A": {"Sn–O": 2.052}, "mean_B_O_B_angles_degrees": {"in the plane": 179.7, "across the plane": 179.8}, "electronic_permittivity_r2scan": 4.27, "share_of_exact_exchange": 0.234, "orbitals_of_the_edges_r2scan": {"valence": {"O 2p": 1.0}, "conduction": {"O 2s": 0.269, "Sn 5s": 0.68, "Ba 5s": 0.007, "Ba 6s": 0.044}}, "gap_eV": {"r²SCAN": 1.821, "HSE06": 2.786, "dielectric-dependent hybrid": 3.345, "that hybrid with spin–orbit coupling": 3.351}, "structure_before_relaxing_A": {"symbols": ["O", "O", "O", "O", "O", "O", "O", "O", "O", "O", "O", "O", "Sn", "Sn", "Sn", "Sn", "Ba", "Ba", "Ba", "Ba"], "cell": [[5.754, 0.0, 0.0], [0.0, 5.754, 0.0], [0.0, 0.0, 8.337584]], "positions": [[1.29465, 1.58235, -0.208435], [4.17165, 1.29465, 0.208435], [1.58235, 4.45935, -0.208435], [4.45935, 4.17165, 0.208435], [0.287706, 0.0, 2.084396], [2.589294, 2.877, 2.084396], [1.29465, 1.58235, 4.377227], [4.17165, 1.29465, 3.960356], [1.58235, 4.45935, 4.377227], [4.45935, 4.17165, 3.960356], [-0.287706, 0.0, 6.253188], [3.164706, 2.877, 6.253188], [0.0, 0.0, 0.0], [2.877, 2.877, 0.0], [0.0, 0.0, 4.168792], [2.877, 2.877, 4.168792], [2.877, 0.0, 2.084396], [0.0, 2.877, 2.084396], [2.877, 0.0, 6.253188], [0.0, 2.877, 6.253188]]}, "structure_after_relaxing_A": {"symbols": ["O", "O", "O", "O", "O", "O", "O", "O", "O", "O", "O", "O", "Sn", "Sn", "Sn", "Sn", "Ba", "Ba", "Ba", "Ba"], "cell": [[5.754, 0.0, 0.0], [0.0, 5.754, 0.0], [0.0, 0.0, 8.345431]], "positions": [[1.435487, 1.441523, 8.342009], [4.312487, 1.435477, 0.003422], [1.441513, 4.318523, 8.342009], [4.318513, 4.312477, 0.003422], [0.004235, 3.1e-05, 2.086358], [2.872765, 2.877031, 2.086358], [1.435487, 1.441523, 4.176137], [4.312487, 1.435477, 4.169294], [1.441513, 4.318523, 4.176137], [4.318513, 4.312477, 4.169294], [5.749765, -3.1e-05, 6.259073], [2.881235, 2.876969, 6.259073], [0.0, 0.0, 0.0], [2.877, 2.877, 0.0], [0.0, 0.0, 4.172715], [2.877, 2.877, 4.172715], [2.877264, 0.000154, 2.086358], [-0.000264, 2.877154, 2.086358], [2.876736, -0.000154, 6.259073], [0.000264, 2.876846, 6.259073]]}}, {"material": "YLuO₃", "is_an_ordered_model_of_an_alloy": false, "strains_along_the_cell_vectors_in_the_plane_percent": [0.0, 0.0], "principal_strains_in_the_plane_percent": [0.0, 0.0], "strain_along_the_growth_percent": 0.63, "mean_bonds_A": {"Lu–O": 2.209}, "warning": "The spin–orbit shift of a valence edge with Lu 4f in it is r²SCAN's, and is too large. In LaLuO₃ the DFT code gives 0.21 eV in r²SCAN, and 0.04 eV in the hybrid itself.", "mean_B_O_B_angles_degrees": {"in the plane": 136.9, "across the plane": 130.7}, "electronic_permittivity_r2scan": 4.14, "share_of_exact_exchange": 0.242, "orbitals_of_the_edges_r2scan": {"valence": {"O 2p": 0.752, "Lu 5p": 0.006, "Lu 4f": 0.241}, "conduction": {"O 2s": 0.219, "O 2p": 0.021, "Lu 5s": 0.011, "Lu 6s": 0.179, "Lu 5d": 0.042, "Y 4s": 0.012, "Y 5s": 0.337, "Y 4d": 0.179}}, "gap_eV": {"r²SCAN": 4.754, "HSE06": 5.878, "dielectric-dependent hybrid": 6.524, "that hybrid with spin–orbit coupling": 6.357}, "structure_before_relaxing_A": {"symbols": ["O", "O", "O", "O", "O", "O", "O", "O", "O", "O", "O", "O", "Lu", "Lu", "Lu", "Lu", "Y", "Y", "Y", "Y"], "cell": [[5.754, 0.0, 0.0], [0.0, 5.754, 0.0], [0.0, 0.0, 8.137]], "positions": [[1.29465, 1.58235, -0.203435], [4.17165, 1.29465, 0.203435], [1.58235, 4.45935, -0.203435], [4.45935, 4.17165, 0.203435], [0.287686, 0.0, 2.03425], [2.589314, 2.877, 2.03425], [1.29465, 1.58235, 4.271935], [4.17165, 1.29465, 3.865065], [1.58235, 4.45935, 4.271935], [4.45935, 4.17165, 3.865065], [-0.287686, 0.0, 6.10275], [3.164686, 2.877, 6.10275], [0.0, 0.0, 0.0], [2.877, 2.877, 0.0], [0.0, 0.0, 4.0685], [2.877, 2.877, 4.0685], [2.877, 0.0, 2.03425], [0.0, 2.877, 2.03425], [2.877, 0.0, 6.10275], [0.0, 2.877, 6.10275]]}, "structure_after_relaxing_A": {"symbols": ["O", "O", "O", "O", "O", "O", "O", "O", "O", "O", "O", "O", "Lu", "Lu", "Lu", "Lu", "Y", "Y", "Y", "Y"], "cell": [[5.754, 0.0, 0.0], [0.0, 5.754, 0.0], [0.0, 0.0, 8.188129]], "positions": [[1.07501, 1.805122, 7.572937], [3.95201, 1.071878, 0.615192], [1.80199, 4.682122, 7.572937], [4.67899, 3.948878, 0.615192], [0.831812, 0.434694, 2.047032], [2.045188, 3.311694, 2.047032], [1.07501, 1.805122, 4.709257], [3.95201, 1.071878, 3.478872], [1.80199, 4.682122, 4.709257], [4.67899, 3.948878, 3.478872], [4.922188, -0.434694, 6.141097], [3.708812, 2.442306, 6.141097], [0.0, -0.0, -0.0], [2.877, 2.877, -0.0], [-0.0, -0.0, 4.094065], [2.877, 2.877, 4.094065], [2.959357, -0.292534, 2.047032], [-0.082357, 2.584466, 2.047032], [2.794643, 0.292534, 6.141097], [0.082357, 3.169534, 6.141097]]}}], "superlattice": {"thicknesses_A": {"BaSnO₃": 22.9, "YLuO₃": 26.6}, "atoms_held": [1, 3, 6, 8, 11, 14, 17, 20, 23, 26, 29, 31, 34, 36, 39, 42, 45, 48, 51, 53, 56, 59, 63, 66, 70, 73, 76, 79, 82, 85, 89, 92, 95, 98, 102, 105, 108, 111, 115, 118], "structure_before_relaxing_A": {"symbols": ["O", "O", "O", "O", "O", "O", "O", "O", "O", "O", "O", "O", "O", "O", "O", "O", "O", "O", "O", "O", "O", "O", "O", "O", "O", "O", "O", "O", "O", "O", "O", "O", "O", "Sn", "Sn", "Sn", "Sn", "Sn", "Sn", "Sn", "Sn", "Sn", "Sn", "Sn", "Ba", "Ba", "Ba", "Ba", "Ba", "Ba", "Ba", "Ba", "Ba", "Ba", "Ba", "O", "O", "O", "O", "O", "O", "O", "O", "O", "O", "O", "O", "O", "O", "O", "O", "O", "O", "O", "O", "O", "O", "O", "O", "O", "O", "O", "O", "O", "O", "O", "O", "O", "O", "O", "O", "O", "O", "O", "Lu", "Lu", "Lu", "Lu", "Lu", "Lu", "Lu", "Lu", "Lu", "Lu", "Lu", "Lu", "Lu", "Y", "Y", "Y", "Y", "Y", "Y", "Y", "Y", "Y", "Y", "Y", "Y", "Y"], "cell": [[5.754, 0.0, 0.0], [0.0, 5.754, 0.0], [0.0, 0.0, 49.561354]], "positions": [[1.435487, 1.441523, 49.557933], [1.435487, 1.441523, 8.342009], [1.435487, 1.441523, 16.68744], [4.312487, 1.435477, 8.348853], [4.312487, 1.435477, 16.694284], [1.441513, 4.318523, 49.557933], [1.441513, 4.318523, 8.342009], [1.441513, 4.318523, 16.68744], [4.318513, 4.312477, 8.348853], [4.318513, 4.312477, 16.694284], [0.004235, 3.1e-05, 2.086358], [0.004235, 3.1e-05, 10.431789], [0.004235, 3.1e-05, 18.77722], [2.872765, 2.877031, 2.086358], [2.872765, 2.877031, 10.431789], [2.872765, 2.877031, 18.77722], [1.435487, 1.441523, 4.176137], [1.435487, 1.441523, 12.521568], [1.435487, 1.441523, 20.866999], [4.312487, 1.435477, 4.169294], [4.312487, 1.435477, 12.514725], [4.312487, 1.435477, 20.860156], [1.441513, 4.318523, 4.176137], [1.441513, 4.318523, 12.521568], [1.441513, 4.318523, 20.866999], [4.318513, 4.312477, 4.169294], [4.318513, 4.312477, 12.514725], [4.318513, 4.312477, 20.860156], [5.749765, 5.753969, 6.259073], [5.749765, 5.753969, 14.604504], [2.881235, 2.876969, 6.259073], [2.881235, 2.876969, 14.604504], [2.881235, 2.876969, 22.949935], [-0.0, -0.0, 0.0], [-0.0, -0.0, 8.345431], [-0.0, -0.0, 16.690862], [2.877, 2.877, 8.345431], [2.877, 2.877, 16.690862], [-0.0, -0.0, 4.172715], [-0.0, -0.0, 12.518146], [-0.0, -0.0, 20.863577], [2.877, 2.877, 4.172715], [2.877, 2.877, 12.518146], [2.877, 2.877, 20.863577], [2.877264, 0.000154, 2.086358], [2.877264, 0.000154, 10.431789], [2.877264, 0.000154, 18.77722], [5.753736, 2.877154, 2.086358], [5.753736, 2.877154, 10.431789], [5.753736, 2.877154, 18.77722], [2.876736, 5.753846, 6.259073], [2.876736, 5.753846, 14.604504], [0.000264, 2.876846, 6.259073], [0.000264, 2.876846, 14.604504], [0.000264, 2.876846, 22.949935], [1.07501, 1.805122, 24.381775], [1.07501, 1.805122, 32.569904], [1.07501, 1.805122, 40.758033], [3.95201, 1.071878, 25.612159], [3.95201, 1.071878, 33.800288], [3.95201, 1.071878, 41.988417], [3.95201, 1.071878, 0.615192], [1.80199, 4.682122, 24.381775], [1.80199, 4.682122, 32.569904], [1.80199, 4.682122, 40.758033], [4.67899, 3.948878, 25.612159], [4.67899, 3.948878, 33.800288], [4.67899, 3.948878, 41.988417], [4.67899, 3.948878, 0.615192], [0.831812, 0.434694, 27.043999], [0.831812, 0.434694, 35.232128], [0.831812, 0.434694, 43.420257], [2.045188, 3.311694, 27.043999], [2.045188, 3.311694, 35.232128], [2.045188, 3.311694, 43.420257], [1.07501, 1.805122, 29.706224], [1.07501, 1.805122, 37.894353], [1.07501, 1.805122, 46.082482], [3.95201, 1.071878, 28.475839], [3.95201, 1.071878, 36.663968], [3.95201, 1.071878, 44.852097], [1.80199, 4.682122, 29.706224], [1.80199, 4.682122, 37.894353], [1.80199, 4.682122, 46.082482], [4.67899, 3.948878, 28.475839], [4.67899, 3.948878, 36.663968], [4.67899, 3.948878, 44.852097], [4.922188, 5.319306, 22.949935], [4.922188, 5.319306, 31.138064], [4.922188, 5.319306, 39.326193], [4.922188, 5.319306, 47.514322], [3.708812, 2.442306, 31.138064], [3.708812, 2.442306, 39.326193], [3.708812, 2.442306, 47.514322], [-0.0, -0.0, 24.996967], [-0.0, -0.0, 33.185096], [-0.0, -0.0, 41.373225], [2.877, 2.877, 24.996967], [2.877, 2.877, 33.185096], [2.877, 2.877, 41.373225], [2.877, 2.877, -0.0], [-0.0, -0.0, 29.091032], [-0.0, -0.0, 37.279161], [-0.0, -0.0, 45.46729], [2.877, 2.877, 29.091032], [2.877, 2.877, 37.279161], [2.877, 2.877, 45.46729], [2.959357, 5.461466, 27.043999], [2.959357, 5.461466, 35.232128], [2.959357, 5.461466, 43.420257], [5.671643, 2.584466, 27.043999], [5.671643, 2.584466, 35.232128], [5.671643, 2.584466, 43.420257], [2.794643, 0.292534, 22.949935], [2.794643, 0.292534, 31.138064], [2.794643, 0.292534, 39.326193], [2.794643, 0.292534, 47.514322], [0.082357, 3.169534, 31.138064], [0.082357, 3.169534, 39.326193], [0.082357, 3.169534, 47.514322]]}, "structure_after_relaxing_A": {"symbols": ["O", "O", "O", "O", "O", "O", "O", "O", "O", "O", "O", "O", "O", "O", "O", "O", "O", "O", "O", "O", "O", "O", "O", "O", "O", "O", "O", "O", "O", "O", "O", "O", "O", "Sn", "Sn", "Sn", "Sn", "Sn", "Sn", "Sn", "Sn", "Sn", "Sn", "Sn", "Ba", "Ba", "Ba", "Ba", "Ba", "Ba", "Ba", "Ba", "Ba", "Ba", "Ba", "O", "O", "O", "O", "O", "O", "O", "O", "O", "O", "O", "O", "O", "O", "O", "O", "O", "O", "O", "O", "O", "O", "O", "O", "O", "O", "O", "O", "O", "O", "O", "O", "O", "O", "O", "O", "O", "O", "O", "Lu", "Lu", "Lu", "Lu", "Lu", "Lu", "Lu", "Lu", "Lu", "Lu", "Lu", "Lu", "Lu", "Y", "Y", "Y", "Y", "Y", "Y", "Y", "Y", "Y", "Y", "Y", "Y", "Y"], "cell": [[5.754, 0.0, 0.0], [0.0, 5.754, 0.0], [0.0, 0.0, 49.561354]], "positions": [[1.081198, 1.645425, 49.077561], [1.435487, 1.441523, 8.342009], [1.465903, 1.395449, 16.656178], [4.312487, 1.435477, 8.348853], [4.337709, 1.464926, 16.738844], [1.632995, 4.623424, 49.005482], [1.441513, 4.318523, 8.342009], [1.386294, 4.267023, 16.632053], [4.318513, 4.312477, 8.348853], [4.271815, 4.34234, 16.708661], [0.149445, 0.000944, 2.045382], [0.004235, 3.1e-05, 10.431789], [0.095326, -0.04116, 18.775696], [2.75666, 2.871015, 2.131202], [2.872765, 2.877031, 10.431789], [2.748519, 2.918016, 18.776711], [1.479018, 1.364717, 4.256459], [1.435487, 1.441523, 12.521568], [1.262973, 1.599446, 20.920022], [4.344689, 1.429803, 4.13798], [4.312487, 1.435477, 12.514725], [4.109699, 1.253847, 20.728998], [1.391815, 4.250231, 4.255371], [1.441513, 4.318523, 12.521568], [1.682393, 4.583845, 21.159996], [4.2981, 4.316942, 4.139528], [4.318513, 4.312477, 12.514725], [4.46119, 4.160052, 20.716025], [5.718441, 5.742655, 6.268699], [5.749765, 5.753969, 14.604504], [2.913621, 2.865299, 6.26309], [2.881235, 2.876969, 14.604504], [3.024788, 2.535347, 22.869308], [-0.086231, -0.01536, -0.098109], [0.0, 0.0, 8.345431], [-0.000791, -0.011281, 16.686538], [2.877, 2.877, 8.345431], [2.857415, 2.874766, 16.685652], [0.011286, -0.028189, 4.176061], [0.0, 0.0, 12.518146], [-0.01695, 0.009086, 20.861335], [2.868942, 2.850587, 4.1829], [2.877, 2.877, 12.518146], [2.870528, 2.896965, 20.857951], [2.872912, -0.051379, 2.173173], [2.877264, 0.000154, 10.431789], [2.865814, -0.012183, 18.764279], [5.75858, 2.808898, 2.163809], [5.753736, 2.877154, 10.431789], [5.722467, 2.845096, 18.733289], [2.87925, 5.738788, 6.273655], [2.876736, 5.753846, 14.604504], [-0.000724, 2.86158, 6.272608], [0.000264, 2.876846, 14.604504], [0.022767, 3.004884, 22.908802], [0.881333, 1.999444, 24.960611], [1.07501, 1.805122, 32.569904], [1.067181, 1.813791, 40.755272], [3.865201, 1.008719, 25.186511], [3.95201, 1.071878, 33.800288], [3.980173, 1.117192, 41.995376], [3.919675, 0.961195, 0.102891], [1.952038, 4.827951, 24.377434], [1.80199, 4.682122, 32.569904], [1.776037, 4.674217, 40.727907], [4.611058, 4.047647, 25.648188], [4.67899, 3.948878, 33.800288], [4.616646, 4.015088, 42.033443], [4.769785, 3.918939, 0.103848], [0.910088, 0.383881, 27.087381], [0.831812, 0.434694, 35.232128], [0.894597, 0.481295, 43.405972], [2.108244, 3.402024, 27.094796], [2.045188, 3.311694, 35.232128], [2.00551, 3.345034, 43.412159], [1.17981, 1.797658, 29.72726], [1.07501, 1.805122, 37.894353], [1.109908, 1.81935, 46.194115], [4.105191, 1.203923, 28.231182], [3.95201, 1.071878, 36.663968], [4.064434, 1.167865, 44.790005], [1.798588, 4.661656, 29.777127], [1.80199, 4.682122, 37.894353], [1.925496, 4.776079, 46.034605], [4.729115, 4.013587, 28.4836], [4.67899, 3.948878, 36.663968], [4.686707, 3.999789, 44.869714], [5.28239, 5.768182, 22.875269], [4.918497, 5.341893, 31.134596], [4.922188, 5.319306, 39.326193], [5.028593, 5.408402, 47.464611], [3.761528, 2.436523, 31.128855], [3.708812, 2.442306, 39.326193], [3.634837, 2.503517, 47.449514], [0.134414, -0.000446, 25.065246], [0.0, 0.0, 33.185096], [0.01303, 0.01196, 41.374125], [2.803474, 2.905997, 25.067316], [2.877, 2.877, 33.185096], [2.852214, 2.890973, 41.37708], [2.921723, 2.896317, -0.05085], [0.046267, 0.035498, 29.088553], [0.0, 0.0, 37.279161], [0.084399, 0.024126, 45.425928], [2.959642, 2.922158, 29.094111], [2.877, 2.877, 37.279161], [2.844227, 2.898165, 45.4274], [3.070084, 5.494894, 26.915632], [2.959357, 5.461466, 35.232128], [3.024217, 5.475966, 43.444016], [5.771589, 2.623587, 27.024825], [5.671643, 2.584466, 35.232128], [5.610774, 2.593795, 43.409879], [3.072032, 0.280707, 22.943486], [2.780872, 0.309741, 31.173786], [2.794643, 0.292534, 39.326193], [2.808514, 0.341317, 47.568688], [0.139557, 3.201754, 31.111678], [0.082357, 3.169534, 39.326193], [-0.008394, 3.1656, 47.58468]]}}, "run_times": ["r²SCAN relaxation of a strained layer in the DFT code, 4 runs (20 atoms): 21 to 124 s each on 16 vCPUs (AMD EPYC, Intel Xeon).", "r²SCAN bands and permittivity of a strained layer in the DFT code, 2 runs (20 atoms): 54 to 135 s each on 16 vCPUs (AMD EPYC, Intel Xeon).", "r²SCAN, HSE06, dielectric-dependent hybrid and spin–orbit levels of a strained layer in the DFT code, 2 runs (20 atoms): 97 to 179 s each on 16 vCPUs (AMD EPYC, Intel Xeon).", "r²SCAN relaxation of the superlattice (120 atoms): 286 s on 16 vCPUs (AMD EPYC)."]}